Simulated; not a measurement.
{"formula": "Bi3ScO6", "space_group": "R-3", "property": "refractive index and optical absorption", "method": {"name": "r²SCAN by independent particles, moved to HSE06's gap, without excitons, local fields, phonons or spin–orbit coupling", "program": "dft", "known_error": "In our tests on 54 crystals with direct gaps over 1.2 eV, it missed the refractive index measured below the gap by 3% on average, while Abbe numbers were about a quarter too high, and absorption near the edge was often only half the measured."}, "notes": ["If p, d or f levels of Bi form a band edge, spin–orbit coupling mixes them, which can shrink the spread between polarisations.", "The onsets share the error of HSE06's gap. In our tests on 56 compounds of Tl, Pb or Bi, HSE06 without spin–orbit coupling missed the measured gap by 0.5 eV on average, and was usually too wide.", "Coordinates of k are in the reciprocal axes of the conventional cell.", "The remaining notes are on the crystal's structure and ground state.", "With spin–orbit coupling a gap in r²SCAN is usually too narrow, so it needn't be nearer the real one than the gap without."], "caution": "Some of these results are doubtful; see the notes after them.", "structure": {"cell": {"a": 10.219, "c": 10.647}, "sites": [["Bi", "18f", 0.0488, 0.2577, 0.2023], ["Sc", "3a", 0, 0, 0], ["Sc", "3b", 0, 0, 0.5], ["O", "18f", 0.0213, 0.1723, 0.8767], ["O", "18f", 0.0533, 0.1965, 0.3928]], "relaxed_in": "r²SCAN", "starting_structure": "a calculated one from the Alexandria database"}, "values": {"refractive_index_at_long_wavelengths": 2.31, "electronic_permittivity": 5.32, "refractive_index_at_589_nm": 2.41, "refractive_index_at_589_nm_by_polarisation": {"across c": 2.44, "along c": 2.34}, "birefringence_at_long_wavelengths": 0.075, "birefringence_at_589_nm": 0.105, "abbe_number": 17, "onset_of_direct_absorption_at_1_per_μm_eV": 3.62, "onset_above_band_gap_eV": 0.16, "onset_of_direct_absorption_at_10_per_μm_eV": 4.06, "direct_absorption_at_589_nm_per_μm": 0, "efficiency_of_an_ideal_solar_cell_0.5_μm_thick_by_direct_absorption_percent": 0.8}, "ground_state": {"method": "r²SCAN", "program": "dft", "energy_above_hull_meV_per_atom": 59, "magnetic_order": "none"}, "notes_on_the_results": {"notes": ["Every transition is moved up by 0.64 eV, which makes the least direct gap 3.62 eV, as in HSE06. The band gap in HSE06 is 3.46 eV, and without phonons nothing is absorbed between the two.", "The transition across r²SCAN's least direct gap, at the zone-boundary point k = (0, 1, 0.5), is allowed: its Kane energy 2|p|²/m is 1.70 eV, as a mean over polarisations (2.6 across c and 0.00 along c). That is summed over the 2 transitions within about 0.03 eV of the lowest.", "Some polarisation reaches 1 per μm at 3.62 eV, and at 4.10 eV all of them do, a spread of 0.48 eV. By axis, it is first reached at 3.62 eV across c and 4.10 eV along c.", "Up to 11 eV, the mean ε₂, smoothed, has a peak of 8.6 at 5.8 eV.", "Spin–orbit coupling, which is left out, narrows the least direct gap by 0.29 eV, and may move the onsets by as much.", "The remaining notes are on the crystal's structure and ground state.", "Without spin–orbit coupling, a wide gap in r²SCAN of an oxide of Bi is typically within about 10% of the measured edge of absorption."]}, "run_times": {"this_property": ["HSE06 single point with band energies (20 atoms, 54 k-points, bands at 1 k-point): 44 s on 16 vCPUs (AMD EPYC).", "r²SCAN single point with independent-particle optics, 2 runs (20 atoms, 54 k-points): 13 s (1 k-point for the optics, 44 empty bands) and 8.4 min (76 empty bands) on 4 vCPUs (AMD EPYC).", "Together these used 46 vCPU-minutes."]}}